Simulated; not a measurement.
{"material": "amorphous SiO₂/largely crystalline HfO₂ with an oxide layer of 50% Ge and 50% La, at 3.6×10¹⁴ cations/cm²", "family": "thinner and thicker dipole layers between amorphous silica and largely crystalline hafnia", "design": {"dopant": "La", "codopant": "Ge", "share": 50, "cations": 4}, "added_cations_1e14_per_cm2": {"Ge": 1.81, "La": 1.81}, "method": "Learned potentials made this structure. NEP89 quenched the two films, and PET-MAD relaxed them, and then, with every mass set to 25 u, melted the middle of the stack at 5000 K, held it at 3200 K for 4.5 ps, cooled it to 1400 K in 9 ps and then to 100 K, and relaxed it. r²SCAN at 500 eV (PAW, Γ point, dipole correction) then relaxed it for up to 12 steps, towards 0.12 eV/Å. Atoms tagged 0 stayed where the potentials put them, and those tagged 2 moved as one body. The undoped stacks' and crystalline oxides' values were calculated beforehand in the DFT code, with the same PAW files. A threshold shift is the vacuum step of a blank, which is the same stack with a layer of HfO₂, less this stack's. The blank's layer has as many cations as this one. What HSE06 adds to the blank is taken from a blank with eight. No cell was tested for whether bonds still join the silica to the hafnia.", "check_against_measurements": "At this dose the method failed its check. With La, Al and Y, mean shifts from the blank were 0.165 V off, where predicting no shift gives 0.166, though the three came out in the measured order. From the stack with no layer, which wasn't the check's zero, they were 0.05 V off. The measured values were interpolated or scaled from other doses, and the other elements and quantities are unchecked at this one. No measured shift was compared for Ge. Measured with La alone, in other stacks: −55 mV for each 10¹⁴/cm² (Suarez-Segovia et al., IEEE Electron Device Letters), and −0.35 V from a cap of unknown dose (Sato et al., VLSI Symposium 2008).", "limits": "There is no silicon channel, gate metal or fixed charge, and the layer was put at the interface by hand. The potentials have no explicit long-range electrostatics. PET-MAD's energies favour large dipoles more than r²SCAN's do, so it probably exaggerates differences between layers. The slab's free faces can set its gap. The melt's height is fixed by an assumed volume for each oxide, which the added thickness mostly repeats.", "note": "This is one small glass. Its step scatters from glass to glass by 0.6 to 1.2 V, depending on the layer, so only the mean of many is a prediction. A state's shares are as the DFT code divides it among the atoms, and another division would give other shares.", "zero_of_the_shifts": "The blank only adds HfO₂ to HfO₂, which should shift nothing, yet its vacuum step lies 0.21 ± 0.05 V from that of the stack with no layer, for an unknown cause. So the zero of these shifts is unsure by about that much, and those from the blank were mostly more negative than the measured ones.", "threshold_shift_of_all_cells_V": {"mean": -0.225, "standard_error": 0.069, "cells": 127, "mean_from_the_stack_with_no_layer": -0.007}, "r2SCAN": {"vacuum_step_hafnia_less_silica_eV": -0.397, "slab_gap_eV": 4.544, "highest_filled_state_shares": {"O": 0.94, "Si": 0.0, "Hf": 0.05, "Ge": 0.0, "La": 0.02}, "lowest_empty_state_shares": {"O": 0.42, "Si": 0.02, "Hf": 0.56, "Ge": 0.0, "La": 0.0}, "threshold_shift_V": -1.485, "largest_force_left_eV_per_angstrom": 0.038, "dopants": {"Ge": {"effective_coordination_number": 4.45, "oxygen_bond_angstrom": 1.782, "share_of_its_oxygens_on_Si": 0.67, "share_of_its_oxygens_on_Hf": 0.22}, "La": {"effective_coordination_number": 5.29, "oxygen_bond_angstrom": 2.412, "share_of_its_oxygens_on_Si": 0.25, "share_of_its_oxygens_on_Hf": 0.83}}, "Si_O_Si_bridges": 42, "oxygens_on_one_Si": 11, "O_O_bonds": 0}, "structure_from_the_learned_potentials": {"cell_angstrom": [10.5, 10.5, 28.0], "elements": "O O Si O O O O Si O O O Si O O O Si O Si Si O O O O O O O Si O Si Si O O O Si O O Si O Si O Si O O O O Si O O Si O Si O O O O Si O O Si O O Si Si O O Si Si O Si Si O O O Hf O Hf O Hf Hf Hf Hf Hf O O O O O Hf O O O O O O O Hf O Hf O Hf O Hf O O Hf O Hf O Hf O O O Hf O O O O Hf O O O O O Hf O Hf Hf O O O Hf O Hf O O O O Hf O Hf O O O O Ge O O O O Ge O La O La O", "tags": "01110110011110011111010011011001010100000110011000001100011110110000110111122212122222121112121122212221112212111122212212121121121111112222212111111111111", "positions_angstrom": [[8.967, 6.445, 8.35], [2.256, 3.959, 16.986], [2.527, 2.687, 11.605], [5.005, 6.847, 9.846], [9.405, 0.626, 8.236], [9.356, 7.16, 15.323], [9.28, 5.108, 10.524], [9.169, 3.607, 6.481], [5.308, 5.463, 5.522], [5.487, 3.339, 12.91], [1.277, 9.056, 12.038], [1.667, 8.119, 13.325], [6.064, 9.122, 10.657], [7.286, 8.563, 8.113], [1.901, 3.538, 7.763], [1.656, 10.31, 11.103], [8.179, 0.334, 10.563], [2.024, 4.33, 9.18], [9.464, 10.443, 9.691], [2.731, 9.786, 9.979], [4.008, 9.13, 7.602], [3.593, 4.778, 9.334], [6.119, 5.39, 7.954], [0.86, 5.498, 9.023], [5.61, 0.902, 11.683], [8.05, 2.938, 12.493], [3.455, 10.267, 8.598], [0.768, 6.436, 17.696], [5.872, 7.577, 10.963], [6.698, 5.622, 6.403], [3.082, 10.198, 5.44], [0.333, 0.359, 10.365], [2.336, 0.606, 7.774], [8.772, 3.263, 13.951], [7.866, 4.524, 6.056], [2.096, 1.152, 11.928], [9.377, 0.523, 6.609], [7.292, 7.122, 6.047], [1.704, 3.716, 6.16], [3.676, 7.601, 5.307], [1.979, 0.696, 6.179], [3.212, 7.7, 13.104], [0.706, 6.8, 13.466], [3.804, 6.419, 7.487], [4.608, 0.813, 9.12], [4.206, 3.857, 13.822], [6.337, 2.842, 10.333], [8.884, 2.026, 6.156], [8.414, 7.812, 9.024], [9.402, 3.874, 8.066], [4.685, 5.792, 8.678], [0.396, 0.261, 6.031], [1.584, 3.491, 10.518], [2.833, 3.53, 12.956], [2.661, 4.949, 5.597], [9.754, 5.168, 8.971], [0.123, 4.007, 5.798], [8.755, 6.769, 12.652], [6.676, 3.48, 11.813], [6.91, 5.065, 11.59], [7.574, 7.165, 10.402], [7.172, 8.71, 6.479], [9.711, 6.372, 13.939], [3.87, 2.602, 10.757], [8.358, 9.813, 6.11], [4.127, 9.036, 5.986], [3.829, 6.07, 5.904], [2.122, 2.226, 5.603], [8.226, 5.945, 11.399], [5.118, 1.717, 10.373], [5.762, 9.239, 5.813], [9.541, 8.802, 9.521], [4.922, 10.02, 16.717], [7.396, 3.469, 16.981], [9.091, 9.537, 16.773], [3.864, 9.318, 21.158], [0.362, 5.437, 22.638], [2.111, 1.482, 22.262], [4.148, 8.189, 17.459], [7.359, 4.074, 21.169], [5.64, 5.589, 18.518], [2.112, 6.734, 22.267], [9.102, 5.484, 20.687], [7.364, 7.882, 22.693], [9.099, 0.234, 20.675], [0.361, 7.88, 22.689], [3.942, 9.482, 19.068], [0.361, 4.071, 21.164], [7.432, 5.695, 17.047], [4.163, 0.115, 14.021], [7.382, 4.361, 19.045], [5.614, 8.204, 20.878], [3.764, 7.939, 15.517], [2.11, 5.483, 20.683], [9.352, 4.198, 16.939], [0.144, 8.264, 17.13], [7.359, 2.629, 22.691], [7.361, 9.32, 21.159], [9.108, 2.958, 20.875], [9.269, 5.47, 18.452], [9.11, 8.204, 20.875], [0.36, 9.319, 21.16], [7.356, 0.187, 22.633], [9.884, 2.215, 14.353], [7.564, 7.551, 16.429], [8.993, 7.408, 18.073], [9.107, 1.483, 22.261], [5.61, 2.957, 20.877], [2.101, 0.258, 18.499], [5.613, 5.486, 20.685], [5.915, 1.901, 17.232], [5.66, 7.225, 12.472], [3.0, 9.986, 15.366], [2.467, 1.108, 16.504], [3.863, 0.184, 22.632], [2.113, 2.954, 20.872], [0.362, 2.627, 22.684], [9.11, 0.224, 18.437], [5.608, 0.234, 20.673], [3.862, 7.879, 22.689], [0.37, 4.31, 19.125], [2.112, 8.204, 20.875], [5.408, 4.35, 17.002], [5.613, 6.733, 22.271], [6.216, 7.487, 15.001], [3.968, 2.909, 17.172], [5.609, 1.48, 22.262], [7.272, 9.976, 18.974], [3.946, 4.162, 19.043], [0.353, 0.187, 22.631], [5.49, 0.379, 18.51], [3.747, 1.514, 18.694], [2.114, 5.202, 18.539], [8.488, 1.806, 17.471], [9.459, 4.766, 14.007], [0.301, 9.351, 18.945], [7.358, 5.437, 22.649], [9.11, 6.734, 22.271], [3.858, 2.626, 22.691], [3.862, 4.071, 21.166], [2.108, 0.232, 20.679], [0.447, 1.309, 18.362], [3.861, 5.436, 22.64], [3.69, 6.534, 18.412], [4.683, 7.148, 14.054], [2.137, 9.082, 17.237], [7.356, 10.104, 13.313], [1.365, 9.053, 14.644], [6.01, 7.562, 17.903], [6.947, 10.264, 11.681], [7.494, 3.168, 14.997], [0.356, 2.57, 16.369], [4.256, 2.862, 15.1], [6.059, 0.978, 14.661], [4.347, 5.407, 14.207]]}, "structure_after_r2SCAN": {"cell_angstrom": [10.5, 10.5, 28.0], "elements": "O O Si O O O O Si O O O Si O O O Si O Si Si O O O O O O O Si O Si Si O O O Si O O Si O Si O Si O O O O Si O O Si O Si O O O O Si O O Si O O Si Si O O Si Si O Si Si O O O Hf O Hf O Hf Hf Hf Hf Hf O O O O O Hf O O O O O O O Hf O Hf O Hf O Hf O O Hf O Hf O Hf O O O Hf O O O O Hf O O O O O Hf O Hf Hf O O O Hf O Hf O O O O Hf O Hf O O O O Ge O O O O Ge O La O La O", "tags": "01110110011110011111010011011001010100000110011000001100011110110000110111122212122222121112121122212221112212111122212212121121121111112222212111111111111", "positions_angstrom": [[8.967, 6.445, 8.35], [2.365, 3.695, 16.824], [2.519, 2.636, 11.578], [4.996, 6.86, 9.825], [9.405, 0.626, 8.236], [9.484, 6.946, 15.226], [9.286, 5.098, 10.515], [9.169, 3.607, 6.481], [5.308, 5.463, 5.522], [5.53, 3.269, 12.805], [1.32, 8.971, 12.004], [1.712, 7.92, 13.204], [6.05, 9.12, 10.604], [7.286, 8.563, 8.113], [1.901, 3.538, 7.763], [1.676, 10.249, 11.097], [8.185, 0.33, 10.506], [2.02, 4.326, 9.185], [9.488, 10.429, 9.678], [2.744, 9.745, 9.96], [4.008, 9.13, 7.602], [3.588, 4.779, 9.329], [6.119, 5.39, 7.954], [0.86, 5.498, 9.023], [5.648, 0.891, 11.657], [8.099, 2.82, 12.323], [3.455, 10.267, 8.598], [0.89, 6.181, 17.515], [5.884, 7.58, 10.922], [6.698, 5.622, 6.403], [3.082, 10.198, 5.44], [0.358, 0.313, 10.358], [2.336, 0.606, 7.774], [8.856, 3.095, 13.772], [7.866, 4.524, 6.056], [2.114, 1.096, 11.909], [9.377, 0.523, 6.609], [7.292, 7.122, 6.047], [1.704, 3.716, 6.16], [3.676, 7.601, 5.307], [1.979, 0.696, 6.179], [3.249, 7.498, 12.971], [0.747, 6.6, 13.264], [3.804, 6.419, 7.487], [4.608, 0.813, 9.12], [4.265, 3.721, 13.749], [6.333, 2.822, 10.241], [8.884, 2.026, 6.156], [8.414, 7.812, 9.024], [9.402, 3.874, 8.066], [4.685, 5.792, 8.678], [0.396, 0.261, 6.031], [1.578, 3.461, 10.503], [2.853, 3.46, 12.931], [2.661, 4.949, 5.597], [9.754, 5.168, 8.971], [0.123, 4.007, 5.798], [8.76, 6.763, 12.611], [6.72, 3.42, 11.725], [6.926, 5.016, 11.546], [7.57, 7.156, 10.383], [7.172, 8.71, 6.479], [9.764, 6.223, 13.801], [3.861, 2.575, 10.728], [8.358, 9.813, 6.11], [4.127, 9.036, 5.986], [3.829, 6.07, 5.904], [2.122, 2.226, 5.603], [8.216, 5.925, 11.38], [5.124, 1.709, 10.358], [5.762, 9.239, 5.813], [9.552, 8.788, 9.506], [5.022, 9.781, 16.542], [7.525, 3.212, 16.828], [9.239, 9.296, 16.608], [3.992, 9.025, 20.979], [0.49, 5.144, 22.459], [2.239, 1.188, 22.082], [4.274, 7.928, 17.305], [7.487, 3.781, 20.989], [5.766, 5.323, 18.351], [2.24, 6.441, 22.087], [9.23, 5.191, 20.507], [7.492, 7.589, 22.514], [9.228, -0.06, 20.496], [0.49, 7.586, 22.51], [4.078, 9.203, 18.896], [0.489, 3.778, 20.984], [7.544, 5.461, 16.922], [4.206, -0.149, 13.866], [7.511, 4.065, 18.869], [5.742, 7.91, 20.698], [3.824, 7.726, 15.368], [2.238, 5.19, 20.504], [9.46, 3.966, 16.749], [0.284, 8.003, 16.917], [7.487, 2.336, 22.512], [7.489, 9.027, 20.979], [9.236, 2.664, 20.695], [9.392, 5.221, 18.287], [9.239, 7.911, 20.695], [0.488, 9.026, 20.981], [7.484, -0.106, 22.453], [10.044, 2.116, 14.119], [7.672, 7.331, 16.341], [9.135, 7.16, 17.918], [9.235, 1.19, 22.081], [5.738, 2.664, 20.698], [2.212, -0.005, 18.35], [5.741, 5.193, 20.506], [6.039, 1.639, 17.071], [5.731, 7.187, 12.424], [3.067, 9.741, 15.234], [2.572, 0.861, 16.373], [3.991, -0.109, 22.452], [2.241, 2.661, 20.692], [0.49, 2.334, 22.505], [9.244, -0.041, 18.275], [5.737, -0.059, 20.494], [3.99, 7.585, 22.51], [0.484, 4.038, 18.939], [2.24, 7.911, 20.695], [5.544, 4.078, 16.846], [5.741, 6.44, 22.092], [6.295, 7.292, 14.935], [4.08, 2.66, 17.053], [5.737, 1.187, 22.082], [7.397, 9.709, 18.777], [4.063, 3.888, 18.865], [0.481, -0.107, 22.452], [5.612, 0.115, 18.344], [3.878, 1.241, 18.552], [2.218, 4.945, 18.362], [8.63, 1.544, 17.29], [9.436, 4.638, 13.791], [0.43, 9.089, 18.769], [7.486, 5.144, 22.469], [9.238, 6.441, 22.091], [3.986, 2.333, 22.512], [3.99, 3.777, 20.986], [2.236, -0.062, 20.499], [0.568, 1.053, 18.224], [3.989, 5.143, 22.461], [3.813, 6.243, 18.181], [4.748, 6.986, 13.959], [2.27, 8.82, 17.102], [7.426, 9.996, 13.214], [1.397, 8.761, 14.589], [6.126, 7.311, 17.793], [6.971, 10.241, 11.611], [7.607, 2.917, 14.835], [0.46, 2.318, 16.221], [4.335, 2.657, 14.968], [6.071, 0.786, 14.578], [4.422, 5.258, 14.167]]}, "run_times": ["melt and quench of 2 cells with the learned potential PET-MAD, 64 runs (155 atoms): 2,180 to 5,433 s each on 4 vCPUs (AMD EPYC, Intel Xeon).", "r²SCAN relaxation, 128 runs (155 atoms): 104 to 811 s each on 16 vCPUs (AMD EPYC, Intel Xeon).", "HSE06 single point, 4 runs (155 atoms): 494 to 588 s each on 16 vCPUs (AMD EPYC)."]}